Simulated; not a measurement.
{"formula": "BaFeGe2", "space_group": "C2/m", "property": "orbital make-up of the electronic states", "method": {"name": "r²SCAN, with Löwdin's projections of the states", "program": "our DFT code", "known_error": "In our tests on 61 crystals, our DFT code and VASP agreed within 0.05 eV on a centre and 1 point on a share nine times in ten, but another choice of orbitals often changes a share by 10 to 60% of itself, and typically moves a centre by 0.1 eV, or by 0.3 for an early metal's d and 0.7 for a metal's p."}, "notes": ["Our DFT code projects the states on free atoms' orbitals, made orthogonal by Löwdin's method, and our own script averages over energy, so counts and shares are approximate.", "A shell's centre is the mean energy of the middle 80% of its filled states, over all its element's atoms, and its marks are the means around their 10% and 90% points. Its count includes its share of the bonds, so a formally empty shell has one too.", "Energies are from the Fermi level, and states are counted down to −12 eV, or −17 for Ba 5p, Ge 4s and Ge 4p. A shell may have gaps between its marks, so its centre is a mean and needn't be a level. Weight in a distant band can pull a mark far out, and the centre too.", "Densities of states are of both spins, and are converged to about 5%, except beside narrow peaks and in dips. Those at the Fermi level are averaged over about 0.1 eV, so beside a steep edge they take in its tail.", "The rest of the states lies in shells that aren't named, such as most elements' outer s, or in no orbital, as between the atoms. Most metals' empty p shells aren't projected on, so their neighbours' counts and shares take in part of that weight.", "The empty d shell of Ba is projected on for the shares, and not for the counts.", "The d shell of Ba is wide enough to take in part of the neighbours' states, so its weight at the Fermi level can be too high.", "These states are calculated without spin–orbit coupling, which would split Ba 5p.", "The remaining notes are on the crystal's structure and ground state.", "r²SCAN puts the magnetic metals Cr, Fe and Co too low in energy beside many of their compounds, so one that has been made can seem unstable, most of all where that element is among its competing phases.", "r²SCAN can give a metal moments that are too large, or that the real one lacks, and can choose the wrong order."], "caution": "The crystal's structure or ground state is in some doubt; see the notes after the results.", "values": {"filled_shells": {"Ba 5p": {"electrons_per_atom": 6.0, "centre_eV": -13.19, "lower_mark_eV": -13.5, "upper_mark_eV": -12.0}, "Fe 3d": {"electrons_per_atom": 6.6, "centre_eV": -2.99, "lower_mark_eV": -4.2, "upper_mark_eV": -0.7}, "Ge 4s": {"electrons_per_atom": 1.6, "centre_eV": -8.28, "lower_mark_eV": -10.0, "upper_mark_eV": -4.4}, "Ge 4p": {"electrons_per_atom": 3.3, "centre_eV": -2.31, "lower_mark_eV": -6.4, "upper_mark_eV": -0.6}}, "states_at_the_fermi_level_per_eV_per_atom": 0.44, "mean_states_per_eV_per_atom_in_ranges_from_the_fermi_level": {"−1.5 to 0 eV": 0.69, "−0.3 to 0 eV": 0.62, "0 to 0.3 eV": 0.41, "0 to 1.5 eV": 0.68}, "shares_at_the_fermi_level_percent": {"Fe 3d": 39, "Ge 4p": 34, "Ba 5d": 17, "Ge 4s": 4, "the rest": 6}, "states_at_the_fermi_level_per_eV_per_atom_of_its_element": {"Ba 5d": 0.3, "Fe 3d": 0.69, "Ge 4s": 0.039, "Ge 4p": 0.3}}, "structure": {"cell": {"a": 17.417, "b": 4.825, "c": 4.418, "beta": 90.43}, "sites": [["Ba", "4i", 0.1025, 0, 0.2448], ["Fe", "4i", 0.3119, 0, 0.2738], ["Ge", "4i", 0.2488, 0, 0.7695], ["Ge", "4i", 0.4564, 0, 0.2577]], "relaxed_in": "r²SCAN", "starting_structure": "a guess, made by putting other elements into a known structure and scaling its cell"}, "ground_state": {"method": "r²SCAN", "program": "our DFT code", "energy_above_hull_meV_per_atom": 190, "magnetic_order": "antiferromagnetic"}, "notes_on_the_results": {"notes": ["Within 1.5 eV of the Fermi level the density of states, per eV and atom and averaged over about 0.1 eV, is highest (1.12) at +1.15 eV. It stays above half of that from +0.53 to +1.33 eV. Within 1.5 eV of the Fermi level it is lowest (0.36) at the upper end of that range.", "The remaining notes are on the crystal's structure and ground state.", "The crystal's relaxation began in space group Cmcm with 8 atoms in the primitive cell, and didn't keep that symmetry.", "Against the structure on which the magnetic orders were first compared, the lowest one's relaxation strains the crystal by up to 2.2% and shifts atoms by up to 0.12 Å."]}, "run_times": {"this_property": ["Our DFT code, r²SCAN single point with density of states, 2 runs (16 atoms, 256 k-points, 1,568-point k-mesh for the density of states, spin-polarised): 2.2 to 4.7 min each on 16 vCPUs.", "Of these, the runs added for the analysis of the shells (methods run: r²SCAN) used 76 vCPU-minutes.", "Of these, the runs added for the analysis of the Fermi level (methods run: r²SCAN) used 35 vCPU-minutes.", "A calculation may also rest on runs that weren't added for it."]}}